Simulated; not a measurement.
{"material": "amorphous Sn₆₀In₂₀W₂₀ oxide", "nominal_atomic_percent": {"In": 6.45, "O": 67.74, "Sn": 19.35, "W": 6.45}, "how_its_cells_were_made": "The learned potential PET-MAD-S 1.6 cooled 6 melts of about 99 atoms (starting temperature 3300 to 3600 K) at 73 to 79 K/ps, with its pressure corrected to DFT's, to 45% of their starting temperature, and then to 300 K in a few ps. VASP, in r²SCAN+rVV10 without spin, then relaxed each glass's atoms and volume at 0 K. Springs kept the hot anions from pairing. So fast a quench leaves more disorder than a real glass has, and the composition may really crystallise or unmix.", "cell": "Number 1 of 6. One cell's values scatter about the glass's.", "atoms_in_the_cell": {"In": 6, "O": 68, "Sn": 19, "W": 7}, "structure": {"method": "A learned potential's quench, last relaxed in r²SCAN+rVV10 by our DFT code.", "cubic_cell_side_angstrom": 10.937, "positions_angstrom": {"In": [[6.28, 8.87, 9.22], [8.55, 6.68, 3.75], [7.0, 8.75, 5.83], [10.34, 3.93, 0.13], [0.45, 8.51, 4.33], [3.23, 7.13, 3.3]], "O": [[8.83, 2.17, 6.39], [3.61, 10.14, 10.88], [10.65, 6.58, 3.66], [8.24, 1.29, 8.86], [2.05, 9.12, 7.56], [10.23, 8.46, 0.94], [1.84, 3.19, 2.96], [8.0, 5.84, 10.4], [1.29, 0.03, 1.05], [9.95, 10.66, 7.65], [0.33, 7.23, 6.36], [4.38, 9.1, 2.75], [4.25, 0.19, 8.43], [4.94, 6.66, 2.16], [4.3, 2.57, 5.86], [9.66, 7.06, 8.68], [4.03, 6.32, 6.54], [3.33, 3.69, 8.25], [6.62, 7.51, 7.51], [9.91, 4.39, 2.08], [9.45, 1.42, 3.0], [4.83, 2.9, 3.04], [5.16, 0.55, 4.37], [8.07, 10.62, 5.43], [1.79, 8.53, 2.36], [9.31, 0.21, 0.37], [10.25, 4.61, 7.28], [0.23, 2.25, 1.37], [0.78, 3.61, 9.61], [6.02, 2.35, 10.16], [6.43, 1.34, 6.91], [2.62, 0.38, 6.27], [7.12, 2.32, 4.21], [2.95, 7.47, 0.01], [3.11, 4.87, 10.82], [10.9, 10.46, 3.17], [5.78, 8.02, 0.18], [2.44, 0.66, 3.18], [9.24, 8.67, 4.11], [8.46, 3.21, 10.65], [1.8, 5.88, 2.16], [3.11, 2.01, 10.57], [6.4, 10.7, 10.48], [10.55, 6.11, 0.1], [4.3, 8.26, 8.63], [7.06, 10.41, 2.62], [7.97, 7.41, 1.66], [5.41, 5.61, 9.31], [8.55, 6.69, 5.95], [0.38, 10.09, 5.77], [1.4, 4.27, 5.29], [0.63, 1.78, 7.25], [2.49, 8.11, 4.91], [9.72, 4.05, 4.55], [3.88, 5.13, 3.95], [5.72, 4.71, 0.79], [0.92, 8.55, 10.13], [4.97, 9.55, 6.09], [8.29, 8.66, 10.08], [7.21, 2.05, 1.76], [7.29, 9.97, 7.72], [6.98, 4.17, 7.93], [0.44, 1.8, 4.55], [4.77, 0.72, 1.57], [7.48, 4.93, 3.06], [6.24, 4.8, 5.51], [1.17, 10.85, 9.1], [6.65, 7.74, 4.01]], "Sn": [[5.75, 5.75, 7.27], [4.6, 0.61, 6.48], [2.97, 10.19, 1.87], [8.89, 10.53, 3.59], [6.79, 4.21, 10.01], [0.53, 4.79, 3.39], [4.6, 6.34, 0.07], [1.08, 7.29, 0.88], [3.57, 8.21, 6.6], [6.19, 8.5, 2.16], [7.74, 1.27, 10.81], [3.1, 3.37, 4.53], [4.7, 0.82, 10.24], [6.93, 3.07, 6.13], [10.72, 3.09, 6.01], [8.57, 3.2, 3.05], [10.9, 10.22, 10.73], [5.53, 4.82, 2.84], [2.72, 9.1, 9.47]], "W": [[2.57, 3.53, 9.78], [1.09, 10.93, 7.15], [8.37, 0.44, 7.31], [8.91, 7.29, 0.05], [9.93, 6.39, 7.09], [0.7, 1.27, 2.81], [5.83, 1.29, 2.92]]}}, "density": {"method": "The volume that VASP's r²SCAN+rVV10 gave after the learned potential's quench.", "known_error": "It was 4% from the measured density (root mean square) in 45 oxide glasses and dense films.", "g_per_cm3": 6.75}, "thermal_conductivity": {"method": "Calculated by the harmonic theory of Allen and Feldman, in r²SCAN+rVV10 without spin, by our plane-wave PAW DFT code. That relaxed the cell's atoms again at its volume, to 0.003 eV/Å, and found its force constants by perturbation theory, at 500 eV and Γ. They were interpolated to 4×4×4 wavevectors, with the long-ranged forces of the Born charges. A mode's diffusivity sums its couplings to the others by the heat flux, and we gave that sum's delta function a Gaussian's standard deviation of 1.1 meV, which is four spacings of the lower half of the modes. The modes have Bose–Einstein statistics, and the structure is frozen at every temperature. Anharmonicity, the long free paths of sound waves, any electrons' heat and a film's interfaces are left out.", "known_error": "It usually reads low, and it failed its check on films. For about 55 bulk oxide glasses at room temperature, it gave a median 0.8 of the measured value, and 0.65 to 1.1 for eight in ten. About a quarter of those were measured as diffusivities, which we multiplied by our own heat capacities. For 19 oxide and nitride films the median was 0.8 too, but that range was 0.5 to 1.6, and it predicted the changes between one laboratory's films no better than assuming none. In–Zn and In–Ga–Zn oxides read 0.45 to 0.75, and no oxide of Hf or Zr could be checked. Other temperatures are nearly unchecked, and the cold values can be much lower still, as Si₃N₄'s was at 100 K.", "cautions": ["Some of these results are doubtful; see the notes after them."], "at_300_k_w_per_m_k": 0.747, "along_x_y_and_z_at_300_k_w_per_m_k": [0.76, 0.78, 0.7], "by_temperature_w_per_m_k": {"100 K": 0.419, "150 K": 0.551, "200 K": 0.641, "250 K": 0.703, "300 K": 0.747, "400 K": 0.802, "500 K": 0.833, "600 K": 0.852}, "notes_on_the_results": {"cautions": ["In this cell, some interpolated modes away from Γ are imaginary, and are left out."]}}, "dielectric_response": {"method": "Perturbation theory in r²SCAN+rVV10 by our DFT code, on a shifted 2×2×2 mesh, with the ions' part from the harmonic modes at Γ. One soft mode can dominate that part in a cell.", "known_error": "These weren't themselves checked against measurements. In 356 oxide cells both constants were a median 2% above those of a method in VASP, whose static constant erred by about 25% against measured oxides. That one was 1.6 to 1.8 times too high for five of nine films with much La or Zr, and only 0.4 to 0.6 of the four highest measured constants, those of Nb₂O₅, SrTa₂O₆, LaLuO₃ and a bismuth borate.", "electronic_dielectric_constant": 4.24, "static_dielectric_constant": 18.9, "mean_born_charges_e": {"In": 3.65, "O": -2.08, "Sn": 4.24, "W": 5.56}}, "run_times": ["r²SCAN+rVV10 relaxation, perturbation theory with a field and Allen–Feldman sums in our DFT code (100 atoms): 606 s on 16 vCPUs (AMD EPYC)."]}